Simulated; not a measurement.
{"formula": "Ti4VZn5", "space_group": "Pmmm", "property": "Bader charges", "method": {"name": "r²SCAN, with Bader's analysis of the density", "program": "our DFT code", "known_error": "In our tests on over 100 crystals, our DFT code's and VASP's mean charges of an element differed by 0.01 e in the median, and by about 0.3 e at most, in perchlorates, where our DFT code's match a calculation with all the electrons."}, "notes": ["Sites are numbered by element in the order of the structure's list, and are given only where an element's atoms differ by 0.05 e or more.", "A Bader charge is not an oxidation state: in a salt it's usually smaller, and in an alloy it also counts how the atoms share the space.", "Our own script averages the atoms' charges, and gives any maximum of the density on a bond between two like atoms of a non-metal or metalloid to those atoms.", "Electrons between the atoms, as in an electride, count as an atom's unless the density has a maximum there.", "The remaining notes are on the crystal's structure and ground state.", "r²SCAN can give a metal moments that are too large, or that the real one lacks, and can choose the wrong order."], "caution": "The crystal's structure or ground state is in some doubt; see the notes after the results.", "values": {"mean_charges_e": {"Ti": 1.0, "V": 0.58, "Zn": -0.92}, "charges_of_unlike_sites_e": {"Zn1": -0.99, "Zn2": -0.81, "Zn3": -0.99}, "mean_basin_volumes_Å3": {"Ti": 12.1, "V": 13.0, "Zn": 17.8}}, "structure": {"cell": {"a": 2.779, "b": 3.929, "c": 13.777}, "sites": [["Ti", "2q", 0, 0, 0.1956], ["Ti", "2q", 0, 0, 0.3975], ["V", "1a", 0, 0, 0], ["Zn", "1h", 0.5, 0.5, 0.5], ["Zn", "2t", 0.5, 0.5, 0.0948], ["Zn", "2t", 0.5, 0.5, 0.2962]], "relaxed_in": "r²SCAN", "starting_structure": "a calculated one from the Alexandria database"}, "ground_state": {"method": "r²SCAN", "program": "our DFT code", "energy_above_hull_meV_per_atom": 29, "magnetic_order": "ferrimagnetic"}, "notes_on_the_results": {"notes": ["The remaining notes are on the crystal's structure and ground state.", "The crystal's relaxation began in space group P4/mmm with 10 atoms in the primitive cell, and didn't keep that symmetry.", "Against the structure on which the magnetic orders were first compared, the lowest one's relaxation strains the crystal by up to 19.6%."]}, "run_times": {"this_property": ["Our DFT code, r²SCAN single point with Bader charges (20 atoms, 324 k-points, spin-polarised): 79 s on 16 vCPUs (AMD EPYC)."]}}